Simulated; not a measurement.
{"formula": "FeCr(PO4)2", "space_group": "P2_1/m", "property": "infrared spectrum", "method": {"name": "r²SCAN+U (U = 2.5 eV on Fe and 1 eV on Cr), from the harmonic vibrations at Γ and the Born charges, with those charges from Berry phases, and with the electronic permittivity in HSE06", "program": "dft", "known_error": "In our tests of r²SCAN on 200 measured infrared and Raman lines of 41 crystals, half of the frequencies were within 1.6% and nine in ten within 7%, soft ones worst, but no intensity was compared with a measurement; none of those tests was on a magnet."}, "notes": ["In our tests HSE06's electronic permittivity was 5% below the measured one in MnO, and 7 to 25% below PBEsol+U's in four oxides.", "By symmetry, the optical modes are 22Ag + 14Bg, seen in Raman spectra alone; and 13Au + 20Bu, seen in infrared spectra alone.", "Only a few kinds of bond are examined in naming a mode's motion, so it may also stretch others.", "The lines are at their harmonic, transverse frequencies. Stability away from Γ wasn't calculated. Intensities are areas, averaged over directions and for a mole of the formula as it's written. A relative one has the largest as 100, and is null where symmetry forbids the line. Brackets give the direction of the field that is absorbed. Only the main shares of the kinetic energy are given.", "The remaining notes are on the crystal's structure and ground state.", "In our tests on oxides, the gap in r²SCAN with a U missed measured ones by 0.5 eV on average, and was about as often too wide as too narrow.", "r²SCAN+U can choose the wrong magnetic order, or give one to a crystal that really has none."], "values": {"infrared_active_lines": 33, "strongest_line_cm-1": 1099, "its_intensity_km_per_mol": 2613, "total_intensity_km_per_mol": 10959, "highest_polar_longitudinal_frequency_cm-1": 1252, "lines": [{"frequency_cm-1": 82, "symmetry": "Ag", "relative_intensity": null, "raman_active": true, "kinetic_energy": "O 44%, P 20%, Fe 19%"}, {"frequency_cm-1": 114, "symmetry": "Bg", "relative_intensity": null, "raman_active": true, "kinetic_energy": "Fe 34%, O 32%, Cr 22%"}, {"frequency_cm-1": 160, "symmetry": "Au (∥ b)", "relative_intensity": 2, "raman_active": false, "kinetic_energy": "O 43%, P 29%, Fe 23%", "motion": "shifts PO₄ groups"}, {"frequency_cm-1": 166, "symmetry": "Ag", "relative_intensity": null, "raman_active": true, "kinetic_energy": "O 41%, Fe 25%, P 23%", "motion": "shifts PO₄ groups"}, {"frequency_cm-1": 173, "symmetry": "Bg", "relative_intensity": null, "raman_active": true, "kinetic_energy": "O 66%, Fe 23%", "motion": "turns PO₄ groups"}, {"frequency_cm-1": 176, "symmetry": "Bg", "relative_intensity": null, "raman_active": true, "kinetic_energy": "O 97%", "motion": "turns PO₄ groups"}, {"frequency_cm-1": 186, "symmetry": "Ag", "relative_intensity": null, "raman_active": true, "kinetic_energy": "Fe 31%, O 30%, Cr 19%"}, {"frequency_cm-1": 188, "symmetry": "Bu (⊥ b)", "relative_intensity": 0, "raman_active": false, "kinetic_energy": "O 52%, P 34%", "motion": "shifts PO₄ groups"}, {"frequency_cm-1": 203, "symmetry": "Bu (⊥ b)", "relative_intensity": 2, "raman_active": false, "kinetic_energy": "O 50%, Fe 30%, Cr 19%"}, {"frequency_cm-1": 204, "symmetry": "Ag", "relative_intensity": null, "raman_active": true, "kinetic_energy": "O 48%, Fe 18%, P 17%"}, {"frequency_cm-1": 212, "symmetry": "Au (∥ b)", "relative_intensity": 5, "raman_active": false, "kinetic_energy": "O 60%, Fe 35%"}, {"frequency_cm-1": 218, "symmetry": "Bg", "relative_intensity": null, "raman_active": true, "kinetic_energy": "O 54%, P 25%"}, {"frequency_cm-1": 228, "symmetry": "Au (∥ b)", "relative_intensity": 10, "raman_active": false, "kinetic_energy": "O 71%, Cr 21%", "motion": "turns PO₄ groups"}, {"frequency_cm-1": 247, "symmetry": "Ag", "relative_intensity": null, "raman_active": true, "kinetic_energy": "O 58%, Fe 32%"}, {"frequency_cm-1": 250, "symmetry": "Bg", "relative_intensity": null, "raman_active": true, "kinetic_energy": "O 67%, P 18%", "motion": "shifts PO₄ groups"}, {"frequency_cm-1": 253, "symmetry": "Bu (⊥ b)", "relative_intensity": 8, "raman_active": false, "kinetic_energy": "Fe 59%, O 34%"}, {"frequency_cm-1": 257, "symmetry": "Au (∥ b)", "relative_intensity": 0, "raman_active": false, "kinetic_energy": "O 95%", "motion": "turns PO₄ groups"}, {"frequency_cm-1": 272, "symmetry": "Bg", "relative_intensity": null, "raman_active": true, "kinetic_energy": "O 63%, Cr 31%"}, {"frequency_cm-1": 283, "symmetry": "Ag", "relative_intensity": null, "raman_active": true, "kinetic_energy": "O 53%, Cr 34%"}, {"frequency_cm-1": 287, "symmetry": "Au (∥ b)", "relative_intensity": 0, "raman_active": false, "kinetic_energy": "O 68%, Cr 26%", "motion": "turns PO₄ groups"}, {"frequency_cm-1": 292, "symmetry": "Bu (⊥ b)", "relative_intensity": 4, "raman_active": false, "kinetic_energy": "Cr 49%, O 39%"}, {"frequency_cm-1": 313, "symmetry": "Bg", "relative_intensity": null, "raman_active": true, "kinetic_energy": "O 69%, Cr 24%"}, {"frequency_cm-1": 316, "symmetry": "Bu (⊥ b)", "relative_intensity": 0, "raman_active": false, "kinetic_energy": "O 55%, P 34%", "motion": "shifts PO₄ groups"}, {"frequency_cm-1": 318, "symmetry": "Ag", "relative_intensity": null, "raman_active": true, "kinetic_energy": "O 71%"}, {"frequency_cm-1": 330, "symmetry": "Au (∥ b)", "relative_intensity": 7, "raman_active": false, "kinetic_energy": "O 88%", "motion": "turns PO₄ groups"}, {"frequency_cm-1": 333, "symmetry": "Bu (⊥ b)", "relative_intensity": 0, "raman_active": false, "kinetic_energy": "O 88%", "motion": "turns PO₄ groups"}, {"frequency_cm-1": 341, "symmetry": "Bg", "relative_intensity": null, "raman_active": true, "kinetic_energy": "O 95%", "motion": "turns PO₄ groups"}, {"frequency_cm-1": 342, "symmetry": "Ag", "relative_intensity": null, "raman_active": true, "kinetic_energy": "O 65%, P 16%, Fe 16%"}, {"frequency_cm-1": 360, "symmetry": "Au (∥ b)", "relative_intensity": 0, "raman_active": false, "kinetic_energy": "O 85%"}, {"frequency_cm-1": 383, "symmetry": "Ag", "relative_intensity": null, "raman_active": true, "kinetic_energy": "O 49%, Fe 20%, Cr 19%"}, {"frequency_cm-1": 392, "symmetry": "Bu (⊥ b)", "relative_intensity": 23, "raman_active": false, "kinetic_energy": "O 46%, Fe 35%"}, {"frequency_cm-1": 395, "symmetry": "Ag", "relative_intensity": null, "raman_active": true, "kinetic_energy": "Cr 42%, O 34%, P 17%"}, {"frequency_cm-1": 409, "symmetry": "Bu (⊥ b)", "relative_intensity": 21, "raman_active": false, "kinetic_energy": "Cr 47%, O 46%"}, {"frequency_cm-1": 411, "symmetry": "Bg", "relative_intensity": null, "raman_active": true, "kinetic_energy": "O 91%"}, {"frequency_cm-1": 418, "symmetry": "Au (∥ b)", "relative_intensity": 5, "raman_active": false, "kinetic_energy": "O 87%", "motion": "bends PO₄ groups"}, {"frequency_cm-1": 429, "symmetry": "Bg", "relative_intensity": null, "raman_active": true, "kinetic_energy": "O 88%"}, {"frequency_cm-1": 439, "symmetry": "Au (∥ b)", "relative_intensity": 0, "raman_active": false, "kinetic_energy": "O 87%", "motion": "bends PO₄ groups"}, {"frequency_cm-1": 508, "symmetry": "Ag", "relative_intensity": null, "raman_active": true, "kinetic_energy": "O 96%", "motion": "bends PO₄ groups"}, {"frequency_cm-1": 509, "symmetry": "Ag", "relative_intensity": null, "raman_active": true, "kinetic_energy": "O 88%", "motion": "bends PO₄ groups"}, {"frequency_cm-1": 512, "symmetry": "Au (∥ b)", "relative_intensity": 10, "raman_active": false, "kinetic_energy": "O 71%, P 26%", "motion": "bends PO₄ groups"}, {"frequency_cm-1": 519, "symmetry": "Au (∥ b)", "relative_intensity": 12, "raman_active": false, "kinetic_energy": "O 76%, P 20%", "motion": "bends PO₄ groups"}, {"frequency_cm-1": 526, "symmetry": "Bu (⊥ b)", "relative_intensity": 11, "raman_active": false, "kinetic_energy": "O 94%", "motion": "bends PO₄ groups"}, {"frequency_cm-1": 535, "symmetry": "Bu (⊥ b)", "relative_intensity": 6, "raman_active": false, "kinetic_energy": "O 87%", "motion": "bends PO₄ groups"}, {"frequency_cm-1": 558, "symmetry": "Bg", "relative_intensity": null, "raman_active": true, "kinetic_energy": "O 78%, P 20%", "motion": "bends PO₄ groups"}, {"frequency_cm-1": 563, "symmetry": "Bg", "relative_intensity": null, "raman_active": true, "kinetic_energy": "O 80%, P 18%", "motion": "bends PO₄ groups"}, {"frequency_cm-1": 567, "symmetry": "Bu (⊥ b)", "relative_intensity": 3, "raman_active": false, "kinetic_energy": "O 73%, P 22%", "motion": "bends PO₄ groups"}, {"frequency_cm-1": 574, "symmetry": "Ag", "relative_intensity": null, "raman_active": true, "kinetic_energy": "O 68%, P 24%", "motion": "bends PO₄ groups"}, {"frequency_cm-1": 588, "symmetry": "Bu (⊥ b)", "relative_intensity": 0, "raman_active": false, "kinetic_energy": "O 72%, P 18%", "motion": "bends PO₄ groups"}, {"frequency_cm-1": 592, "symmetry": "Ag", "relative_intensity": null, "raman_active": true, "kinetic_energy": "O 72%, P 18%", "motion": "bends PO₄ groups"}, {"frequency_cm-1": 646, "symmetry": "Bu (⊥ b)", "relative_intensity": 18, "raman_active": false, "kinetic_energy": "O 73%, P 25%", "motion": "bends PO₄ groups"}, {"frequency_cm-1": 655, "symmetry": "Ag", "relative_intensity": null, "raman_active": true, "kinetic_energy": "O 73%, P 25%", "motion": "bends PO₄ groups"}, {"frequency_cm-1": 675, "symmetry": "Bu (⊥ b)", "relative_intensity": 12, "raman_active": false, "kinetic_energy": "O 66%, P 27%", "motion": "bends PO₄ groups"}, {"frequency_cm-1": 694, "symmetry": "Ag", "relative_intensity": null, "raman_active": true, "kinetic_energy": "O 72%, P 22%", "motion": "bends PO₄ groups"}, {"frequency_cm-1": 887, "symmetry": "Au (∥ b)", "relative_intensity": 58, "raman_active": false, "kinetic_energy": "O 64%, P 36%", "motion": "stretches P–O antisymmetrically"}, {"frequency_cm-1": 896, "symmetry": "Bg", "relative_intensity": null, "raman_active": true, "kinetic_energy": "O 61%, P 39%", "motion": "stretches P–O antisymmetrically"}, {"frequency_cm-1": 899, "symmetry": "Au (∥ b)", "relative_intensity": 7, "raman_active": false, "kinetic_energy": "O 61%, P 38%", "motion": "stretches P–O antisymmetrically"}, {"frequency_cm-1": 909, "symmetry": "Bg", "relative_intensity": null, "raman_active": true, "kinetic_energy": "O 59%, P 40%", "motion": "stretches P–O antisymmetrically"}, {"frequency_cm-1": 936, "symmetry": "Bu (⊥ b)", "relative_intensity": 12, "raman_active": false, "kinetic_energy": "O 92%", "motion": "stretches P–O"}, {"frequency_cm-1": 941, "symmetry": "Ag", "relative_intensity": null, "raman_active": true, "kinetic_energy": "O 85%", "motion": "stretches P–O"}, {"frequency_cm-1": 941, "symmetry": "Bu (⊥ b)", "relative_intensity": 3, "raman_active": false, "kinetic_energy": "O 89%", "motion": "stretches P–O"}, {"frequency_cm-1": 956, "symmetry": "Ag", "relative_intensity": null, "raman_active": true, "kinetic_energy": "O 85%", "motion": "stretches P–O"}, {"frequency_cm-1": 1072, "symmetry": "Ag", "relative_intensity": null, "raman_active": true, "kinetic_energy": "O 72%, P 28%", "motion": "stretches P–O antisymmetrically"}, {"frequency_cm-1": 1077, "symmetry": "Ag", "relative_intensity": null, "raman_active": true, "kinetic_energy": "O 72%, P 28%", "motion": "stretches P–O antisymmetrically"}, {"frequency_cm-1": 1077, "symmetry": "Bu (⊥ b)", "relative_intensity": 58, "raman_active": false, "kinetic_energy": "O 70%, P 30%", "motion": "stretches P–O antisymmetrically"}, {"frequency_cm-1": 1094, "symmetry": "Ag", "relative_intensity": null, "raman_active": true, "kinetic_energy": "O 61%, P 39%", "motion": "stretches P–O antisymmetrically"}, {"frequency_cm-1": 1099, "symmetry": "Bu (⊥ b)", "relative_intensity": 100, "raman_active": false, "kinetic_energy": "O 65%, P 35%", "motion": "stretches P–O antisymmetrically"}, {"frequency_cm-1": 1113, "symmetry": "Bu (⊥ b)", "relative_intensity": 18, "raman_active": false, "kinetic_energy": "O 64%, P 36%", "motion": "stretches P–O antisymmetrically"}, {"frequency_cm-1": 1141, "symmetry": "Ag", "relative_intensity": null, "raman_active": true, "kinetic_energy": "O 63%, P 37%", "motion": "stretches P–O antisymmetrically"}, {"frequency_cm-1": 1239, "symmetry": "Bu (⊥ b)", "relative_intensity": 3, "raman_active": false, "kinetic_energy": "O 59%, P 41%", "motion": "stretches P–O antisymmetrically"}]}, "structure": {"cell": {"a": 4.747, "b": 5.708, "c": 9.792, "beta": 91.22}, "sites": [["Fe", "2e", 0.0502, 0.25, 0.2302], ["Cr", "2e", 0.4532, 0.25, 0.727], ["P", "2e", 0.6109, 0.25, 0.4128], ["P", "2e", 0.8973, 0.25, 0.9066], ["O", "2e", 0.2098, 0.25, 0.8826], ["O", "2e", 0.2956, 0.25, 0.3874], ["O", "2e", 0.6808, 0.25, 0.564], ["O", "2e", 0.8398, 0.25, 0.0578], ["O", "4f", 0.2598, 0.5431, 0.1695], ["O", "4f", 0.2448, 0.5404, 0.6631]], "relaxed_in": "r²SCAN+U (U = 2.5 eV on Fe and 1 eV on Cr)", "starting_structure": "a calculated one from the Materials Project"}, "ground_state": {"method": "r²SCAN+U", "program": "dft", "energy_above_hull_meV_per_atom": 17, "magnetic_order": "antiferromagnetic"}, "notes_on_the_results": {"notes": ["The Born charges, as means over directions and each element's atoms, are 3.78 for Fe, 3.42 for Cr, 3.96 for P and −1.89 for O. A line's dipole needn't follow from the mean Born charges, since their principal values run from 3.36 to 4.81 for P and from −3.73 to −0.93 for O."]}, "run_times": {"this_property": ["r²SCAN+U finite-difference Γ-point phonons with their ground state (48 atoms, 30 k-points, spin-polarised): 14 min on 16 vCPUs (AMD EPYC).", "r²SCAN+U single point with Berry-phase polarisation, 45 runs (48 atoms, 60 k-points, spin-polarised): 21 to 84 s each on 16 vCPUs (AMD EPYC), summing to 49 min.", "HSE06 single point (48 atoms, 12 k-points, spin-polarised): 80 s on 16 vCPUs (AMD EPYC).", "HSE06 DFPT permittivity and Born charges with their ground state (48 atoms, 12 k-points, further k-points of its own for the field's response, spin-polarised): 12 min on 32 vCPUs (Intel Xeon).", "Together these used 24 vCPU-hours."]}}